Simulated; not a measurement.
{"formula": "HoAu4", "space_group": "I4/m", "property": "Bader charges", "method": {"name": "r²SCAN, with Bader's analysis of the density", "program": "our DFT code", "known_error": "In our tests on ten compounds of lanthanides with 4f in the core, our DFT code's charge on the lanthanide was 0.03 to 0.08 e higher than VASP's, and no other element's differed by more."}, "notes": ["A Bader charge is not an oxidation state: in a salt it's usually smaller, and in an alloy it also counts how the atoms share the space.", "Our own script averages the atoms' charges, and gives any maximum of the density on a bond between two like atoms of a non-metal or metalloid to those atoms.", "Electrons between the atoms, as in an electride, count as an atom's unless the density has a maximum there.", "The values leave out spin–orbit coupling.", "The remaining notes are on the crystal's structure and ground state.", "Ho is calculated as trivalent, with its 4f electrons held in the core, so their moment and levels are left out. Its PAW file is pslibrary's, regenerated with an added f projector that was set by agreement with VASP.", "The ground state's values with spin–orbit coupling are our DFT code's without it, plus the changes that VASP finds in r²SCAN, since our DFT code can't add it with our PAW files that hold 4f electrons in the core."], "structure": {"cell": {"a": 6.724, "c": 4.175}, "sites": [["Ho", "2a", 0, 0, 0], ["Au", "8h", 0.199, 0.4005, 0]], "relaxed_in": "r²SCAN", "starting_structure": "a measured one from the Crystallography Open Database"}, "values": {"mean_charges_e": {"Ho": 1.76, "Au": -0.44}, "mean_basin_volumes_Å3": {"Ho": 14.0, "Au": 20.1}}, "ground_state": {"method": "r²SCAN", "program": "our DFT code", "energy_above_hull_meV_per_atom": 0, "magnetic_order_without_4f_moments": "none"}, "run_times": {"this_property": ["Our DFT code, r²SCAN single point with Bader charges (5 atoms, 1,215 k-points): 26 s on 4 vCPUs (AMD EPYC)."]}}